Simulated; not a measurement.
{"capacitor": "A film of polar (Pca2₁) Hf₀.₅Zr₀.₅O₂ (001), 8 cation planes thick, at the polar bulk's lattice, between Ir(110) electrodes", "model": "It's a periodic stack at 0 K, which starts as one domain with abrupt, coherent interfaces, though the search may move their outermost anions. One slab of the electrode joins the film's top to the next image's bottom, which shorts the capacitor. The cell's area is 79.2 Å², each plane has 6 of the film's cations, and the electrodes are strained onto it. The alloy is one ordered arrangement, with the same composition in every layer, so its gap can differ from a random alloy's. Unless a change is named, the film starts stoichiometric, with each face ending in half of a plane of O, one for each outermost cation. Polarisation is counted from the cubic fluorite's, with every O kept between its two planes of cations.", "method": "Plane-wave PAW DFT in VASP 6.6.1 at 520 eV, with 2 irreducible k-points, Gaussian smearing of 0.15 eV and no spin. For each face the learned potential PET-MAD proposed structures, from a basin-hopping search of the registry and the outermost atoms' places, at one orientation of the electrode. Where it found several low ones, they were ranked by three DFT steps each, in a film of 6 cation planes whose middle was held as in the bulk. The whole stack's atoms and its third cell vector were then relaxed in r²SCAN+rVV10, with PET-MAD proposing the steps. Every other method is a single point on that structure. A barrier is the distance from the Fermi level to the film's band edge, extrapolated to its outermost cations along the straight line of the electrostatic potential at its middle's atoms, whose slope is the field. In a polar (001) fluorite that line is fitted with a tail from each face, which falls to 31% a plane, so its field is the one that the middle would have without the faces' distortions. r²SCAN+rVV10's edges are those of a crystal that repeats the film's middle, on a Γ-centred mesh and without spin–orbit coupling. Each other method's edges are those, moved by its difference from r²SCAN+rVV10 in the bulk. r²SCAN+rVV10, PBEsol, LDA and RPBE, whose gaps are too small, are each self-consistent in the whole stack, as is TASK, whose gap is wider. The values with HSE06's edges keep r²SCAN+rVV10's potential and Fermi level in the stack. The polarisation is the Berry phase of the crystal that repeats the middle, and the displacement field adds the electrons' response to the film's field, by PBEsol's optical permittivity. A layer's offset is null where it lacks a fifth or more of the bulk's anions. A contact is a pair within 1.2 times the sum of its covalent radii, and isn't a bond where anions lie between two metals.", "known_errors": "These ideal interfaces miss our marks against measured ones, which are rough, oxidised and full of defects. Our 52 barriers with HSE06's edges are a mean of 0.6 eV (28%) off, counting three that we couldn't calculate as wholly wrong, and their changes between electrodes 0.47 eV (94%), with 71% of signs right. In GaN the Fermi level always came out too near the valence band, by up to 1.2 eV. In our own tests, HSE06 in the whole stack differed from its edges alone by a mean of 0.15 eV, and by up to 0.7 (25%). An electrode twice as thick moved two stacks' barriers by up to 0.07 eV (3%), and Quantum ESPRESSO matched VASP's PBEsol barriers to a mean of 0.01 eV (under 1%). The barriers' changes on switching also miss our mark. Eight are a mean of 0.7 eV (130%) from measured ones, which is worse than guessing no change. SrRuO₃'s screening length on BaTiO₃ is 2.1 and 3.4 times two measured ones. An electrode twice as thick moved two stacks' changes by 0.05 eV (14 and 10%). Faces of nearly the same energy can have very different barriers, and the search can miss a lower one. Between HfO₂, Hf₀.₅Zr₀.₅O₂ and ZrO₂ on one electrode, beyond the usual shift between those films, 30% of the barriers differed by over 0.25 eV (14% of their mean), and the worst by 2.5 eV, which can reverse the change on switching. So such a difference may come from the face that was found, and not from the film or electrode.", "numerical_checks": "The relaxation took 6 DFT points, and left a largest force of 0.016 eV/Å. With the faces' tails fitted, r²SCAN+rVV10's voltage across the film, as the top's barrier less the bottom's, is 0.36 V, where a plain line gives 0.09. A single point with spin ended with no moment over 0.05 µB. A finer k-mesh moves PBEsol's barriers by up to 0.005 eV (0.1% of its gap), and the voltage across the film from 0.357 to 0.362 V (by 1%).", "the_film's_bulk": {"lattice": "stress-free", "atoms_in_its_cell": 12, "that_cell's_r²SCAN+rVV10_edges_A": [5.245, 5.035, 5.057], "angles_deg": [90.0, 90.0, 90.0], "gaps_eV": {"r²SCAN+rVV10": 4.59, "PBEsol": 4.03, "LDA": 3.97, "RPBE": 4.14, "TASK": 5.33, "HSE06": 5.75}, "the_polar_phase's_r²SCAN+rVV10_polarisation_across_the_film_uC_per_cm2": 54.7, "its_PBEsol_optical_permittivity": 5.22}, "the_electrodes": {"crystal": "fcc Ir", "face": "Ir(110)", "r²SCAN+rVV10_bulk_a_b_c_A": [3.847, 3.847, 3.847], "principal_strains_to_fit_the_film_percent": [-1.8, -3.6], "atomic_planes": 7, "atoms_in_its_first_plane": {"Ir": 8}}, "on_switching": {"about": "The downward state is the upward one inverted. Each polarity has its own lowest interfaces, so these include any change in their bonding or registry, which a real electrode may not follow. The effective screening length is ε₀ times the barrier's change over the displacement field's, and is negative where that bonding outweighs the imperfect screening.", "either_electrode": {"electron_barrier_with_the_polarisation_pointing_away_less_towards_it_eV": {"r²SCAN+rVV10": -0.36, "PBEsol": -0.36, "LDA": -0.35, "RPBE": -0.37, "TASK": -0.39, "the_methods_agree_in_sign": "yes", "PBEsol_on_a_finer_k-mesh": -0.36}, "r²SCAN+rVV10_effective_screening_length_A": -0.027}}, "polarised_upwards": {"outcome": "It stays polar, with 106% of the bulk's polarisation across its middle.", "between_the_outermost_cation_planes_A": 17.56, "barriers_at_the_bottom_and_top_eV": {"HSE06's edges on r²SCAN+rVV10's line-up": {"for_electrons": [2.6, 2.95], "for_holes": [3.17, 2.81]}, "r²SCAN+rVV10": {"for_electrons": [2.17, 2.53], "for_holes": [2.43, 2.07]}, "PBEsol": {"for_electrons": [1.86, 2.22], "for_holes": [2.17, 1.82]}, "LDA": {"for_electrons": [1.81, 2.16], "for_holes": [2.18, 1.82]}, "RPBE": {"for_electrons": [1.92, 2.29], "for_holes": [2.23, 1.86]}, "TASK": {"for_electrons": [2.57, 2.96], "for_holes": [2.77, 2.38]}, "PBEsol_on_a_finer_k-mesh": {"for_electrons": [1.87, 2.23], "for_holes": [2.17, 1.81]}}, "upward_field_in_the_film_MV_per_cm": {"r²SCAN+rVV10": 2.0, "PBEsol": 2.0, "LDA": 2.0, "RPBE": 2.1, "TASK": 2.2}, "r²SCAN+rVV10_in_the_middle": {"upward_polarisation_of_its_structure_at_no_field_uC_per_cm2": 58.0, "upward_displacement_field_uC_per_cm2": 59.0, "strain_across_the_film_percent": -0.3}, "r²SCAN+rVV10_cation_planes_from_the_bottom": {"height_A": [0.0, 2.51, 5.04, 7.57, 10.09, 12.61, 15.11, 17.56], "cations'_offset_above_their_layer's_anions_A": [null, 0.3, 0.31, 0.31, 0.31, 0.32, 0.33, null], "that_offset_in_the_bulk_A": [0.29, 0.29, 0.29, 0.29, 0.29, 0.29, 0.29, 0.29], "states_at_the_Fermi_level_per_eV_and_cation": [0.048, 0.0037, 0.0002, 1.5e-05, 2.7e-05, 0.00036, 0.005, 0.092], "cations'_mean_Bader_charge_e": [2.6, 2.67, 2.67, 2.67, 2.67, 2.67, 2.67, 2.45]}, "r²SCAN+rVV10_interfaces": {"bottom": {"outermost_cations_to_the_electrode's_first_plane_A": 2.86, "that_plane's_buckling_A": 0.22, "outermost_non-metals'_heights_beyond_those_cations_A": {"O": [1.12, 1.12, 1.13, 1.13, 1.46, 1.46]}, "contacts_from_the_film_to_the_electrode": [{"pair": "O–Ir", "per_nm2": 10.1, "shortest_and_mean_A": [1.96, 2.06]}, {"pair": "Zr–Ir", "per_nm2": 10.1, "shortest_and_mean_A": [2.97, 3.45]}, {"pair": "Hf–Ir", "per_nm2": 7.6, "shortest_and_mean_A": [2.99, 3.37]}], "Bader_charge_of_the_electrode's_nearer_half_e_per_nm2": 1.24, "outermost_non-metals'_mean_Bader_charges_e": {"O": -1.13}, "search": "PET-MAD relaxed 192 structures, and DFT tried 4. In J/m² over the chosen one they had 0.08, 0.00, 0.00, 0.20 in r²SCAN+rVV10, roughly, and -0.02, 0.00, 0.01, 0.09 on PET-MAD."}, "top": {"outermost_cations_to_the_electrode's_first_plane_A": 2.3, "that_plane's_buckling_A": 0.18, "outermost_non-metals'_heights_beyond_those_cations_A": {"O": [0.21, 0.24, 0.38, 0.39, 0.44, 0.44]}, "contacts_from_the_film_to_the_electrode": [{"pair": "O–Ir", "per_nm2": 7.6, "shortest_and_mean_A": [2.09, 2.14]}, {"pair": "Zr–Ir", "per_nm2": 12.6, "shortest_and_mean_A": [2.63, 3.12]}, {"pair": "Hf–Ir", "per_nm2": 11.4, "shortest_and_mean_A": [2.65, 3.07]}], "Bader_charge_of_the_electrode's_nearer_half_e_per_nm2": -1.78, "outermost_non-metals'_mean_Bader_charges_e": {"O": -1.21}, "search": "PET-MAD relaxed 192 structures, and DFT tried 4. In J/m² over the chosen one they had 0.00, 0.05, 0.19, 0.17 in r²SCAN+rVV10, roughly, and 0.00, 0.06, 0.14, 0.19 on PET-MAD."}}, "r²SCAN+rVV10_structure": {"formula": "O96Hf24Zr24Ir56", "cell_A": [[5.245, 0.0, 0.0], [0.005, 15.105, 0.0], [0.786, -0.004, 30.978]], "only_these_atoms_are_printed": "those from 0.7 Å inside the outermost cations' planes to 3.7 Å outside", "atoms_x_y_z_A": "Ir 3.72 13.21 -2.97; Ir 1.10 9.52 -2.96; Ir 1.09 13.22 -2.96; Ir 3.72 9.50 -2.96; Ir 1.08 2.08 -2.78; Ir 3.70 5.53 -2.77; Ir 3.72 2.08 -2.75; Ir 1.10 5.54 -2.74; O 1.06 3.76 -1.46; O 3.69 3.84 -1.46; O 3.73 8.79 -1.13; O 1.09 13.91 -1.13; O 1.11 8.85 -1.12; O 3.73 13.87 -1.12; Zr 2.46 2.62 -0.12; Hf 5.09 4.90 -0.11; Zr 2.44 7.67 0.01; Zr 2.45 12.76 0.05; Hf 5.07 14.96 0.06; Hf 5.07 9.87 0.09; O 3.37 5.92 0.59; O 0.73 1.60 0.61; O 3.32 10.98 0.64; O 3.34 0.93 0.66; O 0.69 11.65 0.66; O 0.70 6.60 0.67; Hf 0.21 2.51 17.45; Zr 2.83 4.99 17.52; Hf 0.15 12.55 17.52; Zr 2.76 10.12 17.54; Hf 0.19 7.69 17.66; Zr 2.81 14.95 17.69; O 2.06 1.74 17.77; O 4.65 5.83 17.80; O 2.09 12.04 17.94; O 4.70 10.67 17.95; O 1.96 6.75 18.00; O 4.58 0.80 18.01; Ir 4.54 9.45 19.75; Ir 1.91 13.23 19.77; Ir 1.89 1.88 19.87; Ir 4.49 1.86 19.88; Ir 4.52 5.75 19.89; Ir 1.87 5.77 19.90; Ir 4.50 13.25 19.92; Ir 1.89 9.45 19.93; Ir 3.19 3.80 21.08; Ir 0.56 3.82 21.10; Ir 0.57 11.34 21.17; Ir 3.20 11.36 21.17; Ir 0.57 15.07 21.18; Ir 3.20 7.65 21.21; Ir 3.18 15.07 21.22; Ir 0.56 7.65 21.25"}}, "run_times": ["r²SCAN+rVV10 relaxation of the film's bulk crystal in VASP (12 atoms): 974 s on 32 vCPUs (AMD EPYC).", "r²SCAN+rVV10, PBEsol, LDA, RPBE, TASK band edges of the film's bulk crystal in VASP (12 atoms): 110 s on 32 vCPUs (AMD EPYC).", "HSE06 band edges of the film's bulk crystal in VASP (12 atoms): 2,856 s on 32 vCPUs (AMD EPYC).", "r²SCAN+rVV10 Berry phases and PBEsol optical permittivity of the film's bulk crystal in VASP (12 atoms): 1,084 s on 32 vCPUs (AMD EPYC).", "r²SCAN+rVV10 relaxation of an electrode's bulk crystal in VASP (4 atoms): 359 s on 16 vCPUs (AMD EPYC).", "search for an interface's structure with the learned potential PET-MAD, 2 runs (128 atoms): 910 to 1,161 s each on 32 vCPUs (AMD EPYC).", "first relaxation of a capacitor with the learned potential PET-MAD, 8 runs (164 to 200 atoms): 18 to 28 s each on 8 vCPUs (Intel Xeon).", "r²SCAN+rVV10 relaxation of a capacitor in VASP, with steps from PET-MAD, 8 runs (164 to 200 atoms): 1,592 to 5,607 s each on 32 vCPUs (AMD EPYC, Intel Xeon).", "r²SCAN+rVV10 single point of a capacitor in VASP, with Bader charges by critic2 (200 atoms): 2,499 s on 32 vCPUs (AMD EPYC).", "PBEsol, LDA, RPBE single points of a capacitor in VASP (200 atoms): 1,904 s on 32 vCPUs (AMD EPYC).", "PBEsol single point of a capacitor in VASP (200 atoms): 2,077 s on 32 vCPUs (AMD EPYC).", "r²SCAN+rVV10 single point of a capacitor with spin in VASP (200 atoms): 3,495 s on 32 vCPUs (AMD EPYC).", "TASK single point of a capacitor in VASP (200 atoms): 2,115 s on 32 vCPUs (AMD EPYC).", "r²SCAN+rVV10 band edges and Berry phase of a crystal that repeats the film's middle in VASP (12 atoms): 93 s on 32 vCPUs (AMD EPYC)."]}